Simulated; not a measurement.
{"formula": "CaNi5Zn7", "space_group": "Imm2", "property": "electric field gradients and quadrupole couplings", "method": {"name": "r²SCAN", "program": "our DFT code", "known_error": "In our tests on 74 crystals, 83 quadrupole couplings of various elements lay typically 10% from the measured ones, and within 25% four times in five, though small ones can be far off."}, "notes": ["The gradients are for atoms at rest. Vzz is the tensor's principal value of largest size. A coupling is the size of eQVzz/h, for the isotope's tabulated quadrupole moment Q (Stone, IAEA, INDC(NDS)-0833, 2021). A site's number counts its element's sites in the structure's order."], "caution": "Some of these results are doubtful; see the notes after them.", "values": {"sites": {"Ca": {"Vzz_1e21_V_per_m2": 1.28, "asymmetry": 0.06, "isotope": "43Ca", "quadrupole_coupling_size_MHz": 1.27, "highest_NQR_line_MHz": 0.271}, "Ni1": {"Vzz_1e21_V_per_m2": -2.65, "asymmetry": 0.37, "isotope": "61Ni", "quadrupole_coupling_size_MHz": 10.4, "highest_NQR_line_MHz": 5.31}, "Ni2": {"Vzz_1e21_V_per_m2": -3.82, "asymmetry": 0.2, "isotope": "61Ni", "quadrupole_coupling_size_MHz": 15.0, "highest_NQR_line_MHz": 7.53}, "Zn1": {"Vzz_1e21_V_per_m2": 5.68, "asymmetry": 0.96, "Vzz_axis": "along c (towards a neighbouring Zn)", "isotope": "67Zn", "quadrupole_coupling_size_MHz": 16.7, "highest_NQR_line_MHz": 4.46}, "Zn2": {"Vzz_1e21_V_per_m2": 6.23, "asymmetry": 0.59, "Vzz_axis": "along c (along its bonds to Ca and Zn)", "isotope": "67Zn", "quadrupole_coupling_size_MHz": 18.4, "highest_NQR_line_MHz": 5.2}, "Zn3": {"Vzz_1e21_V_per_m2": -7.99, "asymmetry": 0.75, "Vzz_axis": "along b", "isotope": "67Zn", "quadrupole_coupling_size_MHz": 23.6, "highest_NQR_line_MHz": 6.5}, "Zn4": {"Vzz_1e21_V_per_m2": -7.97, "asymmetry": 0.48, "Vzz_axis": "along c", "isotope": "67Zn", "quadrupole_coupling_size_MHz": 23.5, "highest_NQR_line_MHz": 6.76}, "Zn5": {"Vzz_1e21_V_per_m2": -6.5, "asymmetry": 0.33, "Vzz_axis": "at 40° to its shortest bond (to Ni)", "isotope": "67Zn", "quadrupole_coupling_size_MHz": 19.2, "highest_NQR_line_MHz": 5.64}}}, "structure": {"cell": {"a": 4.973, "b": 8.441, "c": 8.363}, "sites": [["Ca", "2a", 0, 0, 0], ["Ni", "2b", 0, 0.5, 0.2743], ["Ni", "8e", 0.2486, 0.2505, 0.7584], ["Zn", "2a", 0, 0, 0.3457], ["Zn", "2a", 0, 0, 0.6654], ["Zn", "2b", 0, 0.5, 0.7372], ["Zn", "4d", 0, 0.2843, 0.5044], ["Zn", "4d", 0, 0.345, 0.0163]], "relaxed_in": "r²SCAN", "starting_structure": "a calculated one from the Alexandria database"}, "ground_state": {"method": "r²SCAN", "program": "our DFT code", "energy_above_hull_meV_per_atom": 31, "magnetic_order": "none"}, "notes_on_the_results": {"notes": ["The gradient at Ni1 and Ni2 is less sure than the known error says. In our repeats of gradients over 0.3 × 10²¹ V/m² that passed our other checks, our DFT code's and VASP's sizes differed by over a quarter at 17 of 48 sites of Ni and 12 of 44 of Ir, against 4% of all others.", "At Ca, Ni1 and Ni2, a coarser mesh of k-points may change the gradient by up to a quarter, or by 0.04 × 10²¹ V/m² where it is small.", "Where the asymmetry is near 1, Vzz's sign and axis say little."]}, "run_times": {"this_property": ["Our DFT code, r²SCAN single point with electric field gradients, 2 runs (13 atoms): 24 s (500 k-points) and 49 s (1,215 k-points) on 16 vCPUs (AMD EPYC)."]}}